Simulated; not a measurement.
{"property": "capture of carriers at a defect's level", "host": "wurtzite GaN", "formula": "GaN", "space_group": "P6_3mc", "defect": "B on a site of Ga next to a vacancy of N", "symbol": "B_Ga–v_N", "level": "(+2/+1)", "series": ["Capture at the levels of B_Ga–v_N in wurtzite GaN", "Capture at the (+2/+1) level of B_Ga in wurtzite GaN, alone and with a neighbouring defect", "Capture at the (+2/+1) level of v_N in wurtzite GaN, alone and with a neighbouring defect"], "method": "Every value is calculated by DFT, and not measured, in our plane-wave PAW DFT code. Each is under its method's name: the screened hybrid HSE06; DD-r²SCAN, which is r²SCAN with a share of 1/ε∞ = 0.184 of unscreened exact exchange; the middle-range hybrid HISS; or plain r²SCAN, whose gap is too narrow. The cell has 156 sites, on r²SCAN's lattice, with one mean-value k-point and smooth cutoffs centred on 480 eV (HSE06 and HISS) and 510 eV (DD-r²SCAN and r²SCAN). Each charge's start came from a search of many sites, shapes and spins in r²SCAN and HSE06, on an earlier build. HSE06 relaxed those starts. To find two states that a downhill path joins, one charge's structure is then given the other charge and relaxed. Each method relaxed both states at those spins, and followed each along the line through the minima, with closed shells kept unpolarised. Lower electronic states were searched for at both minima's structures, and not at the other points. The points take a looser SCF tolerance than the default, which moved a test's energy by under 0.2 meV. Where the carrier leaves its orbital on the defect, the difference of the two curves is extended as a straight line. Levels have Kumagai and Oba's correction (Phys. Rev. B 89, 195205), and count from that method's own band edges. The ions beyond the cell are added, as a second vibration that a point charge displaces, to the relaxation energies, Huang–Rhys factors, light, barriers and cross-sections. Cross-sections follow Alkauskas, Yan and Van de Walle (Phys. Rev. B 90, 075202), on each method's anharmonic curves. All take HSE06's electron–phonon coupling with the bands within 26 meV of the edge, uncorrected for the cell's charge, and a point charge's Sommerfeld factor at HSE06's harmonic mean mass. That analysis is by our own code. There is no spin–orbit coupling, dispersion term, vibrational entropy or narrowing of the gap by vibrations.", "lab_check": {"result": "This kind missed most of the marks that were set before it was compared with measurements. Only its levels passed. The figures are HSE06's, mostly for Si, Ge and GaN, and no gate oxide or silicon nitride was checked.", "levels": "Passed in HSE06 and DD-r²SCAN, and missed in the other two. 55 of 57 were found, and missed by 0.13 eV on average (10% of the gap), and by up to 0.67. DD-r²SCAN's missed by 0.13, HISS's by 0.18 and r²SCAN's by 0.28. Differences within a host missed by 0.14 eV, which is 90% of their mean size, though those over 0.2 eV had the right sign in 93% of pairs. The only three in oxides (Ga₂O₃ and ZnO) were all about 0.4 eV too shallow (34 to 71% of their depth). HSE06's gaps of GaN and AlN are 8% too narrow, and the other hybrids' 5 to 16% too wide. Oxides' gaps may be further off.", "relaxation_energies": "Missed. 20 were too large by 0.17 eV on average (53% of the measured mean), as an offset and not a factor, and the other hybrids' were larger still. In GaN about 0.07 eV of that comes from how the measured ones are defined. Changes within a host were good to 28%, and those over 0.1 eV had the right sign in 96% of pairs. Ten phonon energies were 37% too low, largely as they leave out the ions beyond the cell.", "light": "Missed. All 16 energies were too low, by 0.45 eV on average (17%; DD-r²SCAN's missed by 12% and HISS's by 11%) and by up to 1.3 in ZnO, though changes over 0.2 eV within a host all had the right sign. Ten widths in GaN were within 11% on average, but their order was unreliable.", "cross_sections": "Missed badly. 30 of 44 got a value. The 16 that release under three times their relaxation energy were off by a median factor of 10, and by up to 10⁵. The other 14 were off by a median factor of about 6,000, and by up to 10¹⁰ or more, nearly all too low, as were all 7 at attractive centres.", "barriers": "Missed. The cross-sections' own had a value for only 11, which missed by 0.02 eV on average, or as much as their size. Of the 16 classical barriers on the curves, 8 were under 0.1 eV, and the rest were 0.12 to 2.3 eV. So a high barrier or a small cross-section here doesn't show that the real capture is slow."}, "known_error": "A random sample, of 69 levels of 25 defects, was repeated in HSE06 in a cell about twice as large, at one k-point. In gaps over 2 eV the levels moved by 0.3% of the gap on average, the relaxation energies by 1.5% of their mean and the barriers by 5% of theirs. In narrower gaps those were 1.3%, 7% and 27%, the last mostly in a few cases. Cross-sections typically moved under twofold, but at worst by over 10⁵ (in Ge). By the later, fuller set of those repeats, about one in nine distances between the minima, and one in seven Huang–Rhys factors, moved by 10% or more. Searching 26 crossings in all coordinates changed their barriers by about 20% of their mean, and lowered 5 by over 0.1 eV. In a small cell, VASP's HSE06 repeated 172 sums of the two relaxation energies to 0.3% of their mean in the wider gaps, and to 0.5% in the narrower. In one more it ended in another electronic state, and was 55% higher. A barrier that rests on an extended curve is rough. Searching 61 defects again, with three times the random moves, found a lower state at 7 of their 183 stable charges (4%).", "definitions": "Q is the mass-weighted distance along the straight line from the higher charge's minimum (x = 0) to the lower's (x = 1). A charge's relaxation energy is its energy at the other's structure above its own minimum. Its phonon energy is from the cell's curvature along Q about that minimum, and its Huang–Rhys factor counts the phonons in its relaxation. A barrier on the curves is the least classical energy at which the two states meet, with the carrier at its band's edge. Tunnelling or a crossing off the line can make a real activation energy far lower, and a repulsive centre's field adds to it. Marcus's is (released − λ)²/4λ, for the mean relaxation energy λ, where the two are within twofold. A capture is inverted if it releases more than the final charge's relaxation energy. Light's energies are vertical ones, between the level and that band's edge. They're given where they lie in the gap and both charges keep the carrier on the defect, and don't show that it glows. A width is at half height, for a Gaussian. It takes one vibration along the line for all those in the cell, and so is narrower than they would give wherever soft and stiff ones both take part. A cross-section is for direct capture by many phonons alone, into one final structure, and is the coefficient over √(3kT/m), with the density-of-states mass. It leaves out capture through excited or hydrogen-like states, other vibrations, Auger capture and light, so a real one can be far larger. The carrier is taken to be in its band, though many oxides trap holes by themselves. A host's atom between the sites, with an empty site beside it, has sometimes just swung aside by about 1 Å, with its bonds whole. A small v is a vacancy.", "notes_with_values_in_HSE06_unless_they_name_another_method": ["Some of these results are doubtful; see the notes after them."], "band_gap_eV": {"HSE06": 3.21, "DD-r²SCAN": 3.69, "HISS": 4.06, "r²SCAN": 2.36}, "level_above_valence_band_eV": {"HSE06": 0.69, "DD-r²SCAN": 0.96, "HISS": 1.16, "r²SCAN": 0.14}, "distance_between_the_minima_u½Å": {"HSE06": 3.79, "DD-r²SCAN": 3.81, "HISS": 3.89, "r²SCAN": 3.66}, "longest_move_of_an_atom_Å": {"HSE06": 0.28, "DD-r²SCAN": 0.28, "HISS": 0.29, "r²SCAN": 0.26}, "part_of_each_relaxation_energy_from_ions_beyond_the_cell_eV": 0.14, "states": [{"charge": 2, "net_spin_μB": 1, "structure_in_HSE06": "One B lies 0.53 Å from a 4-fold site of Ga, with 3 N at 1.52 to 1.53 Å. A 4-fold site of N is empty, 2.48 Å from the B.", "relaxation_is_a_rough_one_from_an_extended_curve_in": "r²SCAN", "relaxation_energy_eV": {"HSE06": 0.92, "DD-r²SCAN": 0.96, "HISS": 1.06, "r²SCAN": 0.8}, "phonon_energy_meV": {"HSE06": 21, "DD-r²SCAN": 21, "HISS": 22, "r²SCAN": 20}, "Huang_Rhys_factor": {"HSE06": 39.0, "DD-r²SCAN": 40.0, "HISS": 44.0, "r²SCAN": 34.0}}, {"charge": 1, "net_spin_μB": 0, "structure_in_HSE06": "One B lies 0.54 Å from a 4-fold site of Ga, with 3 N at 1.52 to 1.53 Å. A 4-fold site of N is empty, 2.48 Å from the B.", "relaxation_energy_eV": {"HSE06": 1.03, "DD-r²SCAN": 1.05, "HISS": 1.12, "r²SCAN": 0.95}, "phonon_energy_meV": {"HSE06": 25, "DD-r²SCAN": 25, "HISS": 25, "r²SCAN": 24}, "Huang_Rhys_factor": {"HSE06": 38.0, "DD-r²SCAN": 38.0, "HISS": 41.0, "r²SCAN": 35.0}}], "electron_capture": {"reaction": "B_Ga–v_N(+2) + e⁻ → B_Ga–v_N(+1)", "centre": "attractive", "energy_released_eV": {"HSE06": 2.52, "DD-r²SCAN": 2.73, "HISS": 2.9, "r²SCAN": 2.23}, "barrier_rests_on_an_extended_curve_in": "DD-r²SCAN and HISS", "Marcus's_barrier_eV": {"HSE06": 0.61, "DD-r²SCAN": 0.74, "HISS": 0.75, "r²SCAN": 0.52}, "emitted_light_eV": {"HSE06": 1.49, "DD-r²SCAN": 1.68, "HISS": 1.78, "r²SCAN": 1.28}, "its_width_at_0_K_eV": {"HSE06": 0.42, "DD-r²SCAN": 0.42, "HISS": 0.43, "r²SCAN": 0.41}, "absorbed_light_that_frees_the_carrier_eV": {"DD-r²SCAN": 3.68, "HISS": 3.96}, "doubts_on_the_cross_section": "An attractive centre often captures much faster through its hydrogen-like states.", "direct_multiphonon_cross_section_at_300_K_cm²": {"HSE06": 5.1e-19, "DD-r²SCAN": 1.5e-20, "HISS": 3.4e-21, "r²SCAN": 1.3e-17}, "its_range_among_the_hybrids_in_decades": 2.2, "in_HSE06": {"coupling_eV_per_u½Å": 0.075, "coupling_taken_at": "B_Ga–v_N(+1)", "Sommerfeld_factor_at_300_K": 15.0, "coefficient_at_300_K_cm³_per_s": 1.3e-11, "cross_section_cm²": {"150 K": 2.2e-20, "450 K": 6.9e-18}, "its_activation_energy_near_300_K_eV": 0.15}}, "hole_capture": {"reaction": "B_Ga–v_N(+1) + h⁺ → B_Ga–v_N(+2)", "centre": "repulsive", "energy_released_eV": {"HSE06": 0.69, "DD-r²SCAN": 0.96, "HISS": 1.16, "r²SCAN": 0.14}, "barrier_on_the_curves_eV": {"HSE06": 0.02, "DD-r²SCAN": 0.0, "HISS": 0.0}, "Marcus's_barrier_eV": {"HSE06": 0.02, "DD-r²SCAN": 0.0, "HISS": 0.0, "r²SCAN": 0.16}, "emitted_light_eV": {"HISS": 0.1}, "absorbed_light_that_frees_the_carrier_eV": {"HSE06": 1.72, "DD-r²SCAN": 2.01, "HISS": 2.28, "r²SCAN": 1.08}, "direct_multiphonon_cross_section_at_300_K_cm²": {"HSE06": 7.1e-18, "DD-r²SCAN": 1.5e-17, "HISS": 1.4e-17, "r²SCAN": 2.2e-20}, "its_range_among_the_hybrids_in_decades": 0.3, "in_HSE06": {"coupling_eV_per_u½Å": 0.0077, "coupling_taken_at": "B_Ga–v_N(+2)", "Sommerfeld_factor_at_300_K": 0.0056, "coefficient_at_300_K_cm³_per_s": 7.1e-11, "cross_section_cm²": {"150 K": 1.5e-18, "450 K": 1.3e-17}, "its_activation_energy_near_300_K_eV": 0.05}}, "agreement_between_methods": {"the_level_lies": {"in the gap's lower half": "HSE06, DD-r²SCAN, HISS and r²SCAN"}, "the_lower_barrier_on_the_curves_is": {"the hole's": "HSE06, DD-r²SCAN, HISS and r²SCAN"}, "the_electron's_capture_is": {"inverted": "HSE06, DD-r²SCAN, HISS and r²SCAN"}, "the_hole's_capture_is": {"not inverted": "HSE06 and r²SCAN", "inverted": "DD-r²SCAN and HISS"}, "range_of_λ_among_the_hybrids_as_percent_of_its_mean": 11}, "atoms_in_HSE06": {"orbital_that_takes_the_carrier": "By Löwdin's projections at x = 0.5 and one k-point, which can make like atoms differ, it has 19% on Ga1 (mostly p), 19% on Ga2 (mostly p) and 16% on Ga3 (mostly p), and 7% on the half of the atoms that is furthest from the defect.", "bonds_and_near_distances_that_change_most_Å_from_+2_to_+1": ["Ga2–Ga3 3.451 → 3.019", "Ga3–Ga1 3.444 → 3.013", "Ga2–Ga1 3.396 → 3.003", "N8–Ga3 1.891 → 1.948", "Ga1–N5 1.911 → 1.967", "Ga2–N6 1.911 → 1.966", "Ga2–N7 1.900 → 1.953", "N4–Ga1 1.900 → 1.952", "Ga3–N9 1.891 → 1.939"], "shortest_distances_between_a_vacancy's_neighbours_Å": ["Ga–Ga 3.40 → 3.00 (3.18 in the perfect crystal)", "Ga–Ga 3.44 → 3.01 (3.18 in the perfect crystal)", "Ga–Ga 3.45 → 3.02 (3.18 in the perfect crystal)", "Ga–B 3.76 → 3.61 (3.18 in the perfect crystal)", "Ga–B 3.77 → 3.62 (3.18 in the perfect crystal)", "Ga–B 3.82 → 3.63 (3.18 in the perfect crystal)"], "columns": "atom | place at x = 0, in Å from the defect's middle | move to x = 1, in Å | moments at x = 0 and 1, in μB | Bader charges likewise", "nearest_atoms": ["B1 | 1.01 0.58 0.41 | 0.00 0.00 0.00 | 0.02 0.00 | 2.21 2.21", "N1 | 1.96 -0.39 -0.28 | 0.01 0.00 0.00 | 0.01 0.00 | -1.88 -1.89", "N2 | 0.65 1.90 -0.28 | 0.01 0.01 0.00 | 0.01 0.00 | -1.88 -1.89", "N3 | 0.67 0.39 1.89 | 0.01 0.00 0.00 | 0.01 0.00 | -1.88 -1.88", "Ga1 | -2.74 0.37 0.26 | 0.17 -0.13 -0.09 | 0.19 0.00 | 1.40 1.26", "Ga2 | -1.05 -2.57 0.26 | -0.03 0.21 -0.09 | 0.19 0.00 | 1.40 1.27", "Ga3 | -1.05 -0.61 -2.58 | -0.03 -0.02 0.27 | 0.15 0.00 | 1.48 1.31", "N4 | -2.58 2.14 -0.41 | 0.01 -0.03 0.00 | 0.03 0.00 | -1.66 -1.67", "N5 | -2.59 0.34 2.16 | 0.01 -0.01 -0.03 | 0.03 0.00 | -1.66 -1.67", "N6 | -1.00 -2.41 2.16 | 0.00 0.02 -0.03 | 0.03 0.00 | -1.66 -1.67", "N7 | 0.57 -3.31 -0.41 | -0.03 0.03 0.00 | 0.02 0.00 | -1.66 -1.67", "N8 | 0.55 0.32 -3.00 | -0.04 -0.02 0.04 | 0.01 0.00 | -1.66 -1.66", "N9 | -2.63 0.33 -3.00 | 0.01 -0.01 0.01 | 0.03 0.00 | -1.67 -1.67", "N10 | -2.63 -3.35 -0.42 | 0.00 0.00 0.00 | 0.04 0.00 | -1.67 -1.68"]}, "curves_in_HSE06": {"columns": "x | Q in u½Å | the cell's energy in eV above its own minimum, of B_Ga–v_N(+2) | of B_Ga–v_N(+1). Brackets mark a point that the curve leaves out, as one charge's electrons are changing their state there or before it, and a dash one that wasn't obtained.", "points": ["-2.02 | -7.64 | 2.529 | (5.112)", "-1.43 | -5.43 | 1.376 | (3.936)", "-0.91 | -3.45 | 0.585 | 2.760", "-0.43 | -1.62 | 0.133 | 1.684", "0.00 | 0.00 | 0.000 | 0.887", "0.25 | 0.95 | 0.048 | 0.518", "0.50 | 1.90 | 0.193 | 0.239", "0.75 | 2.84 | 0.439 | 0.062", "1.00 | 3.79 | 0.780 | 0.000", "1.38 | 5.23 | (1.342) | 0.158", "1.73 | 6.56 | – | 0.623", "2.07 | 7.84 | – | 1.429", "2.40 | 9.10 | – | 2.641"]}, "host_crystal": {"primitive_cell_Å": ["3.1839 0.0000 0.0000", "-1.5920 2.7574 0.0000", "0.0000 0.0000 5.1846"], "supercell_matrix": [[3, -1, 1], [-2, -3, 2], [1, -2, -2]], "nearest_image_Å": 12.6, "means_over_directions_in_r²SCAN": {"optical_permittivity": 5.43, "static_permittivity": 9.95, "mean_longitudinal_optical_phonon_meV": 91}, "masses_of_one_band_and_valley_in_HSE06": {"electron": {"density_of_states": 0.2, "harmonic_mean": 0.2}, "hole": {"density_of_states": 1.4, "harmonic_mean": 0.51}}}, "notes_on_the_results": {"notes_with_values_in_HSE06_unless_they_name_another_method": ["B_Ga–v_N(+2) is never the lowest charge (a negative U), by at least 0.13 eV: +3 and +1 are equal at 0.76 eV from the valence band's edge.", "This B_Ga–v_N(+1) lies 0.06 eV above the lowest that was found at that charge. The level between the two charges' lowest states is at 0.63 eV from the valence band's edge."]}, "run_times": ["HSE06 relaxation and search for lower electronic states in our DFT code, 3 runs (155 atoms): 19 to 22 s each on one H100.", "HSE06 in our DFT code: both charges' relaxations, the points of both curves, and the searches for lower electronic states (155 atoms): 147 s on one H100.", "HSE06 relaxation of the perfect supercell, and band edges in the primitive cell, in our DFT code (156 atoms): 19 s on one H200.", "HSE06 electron–phonon couplings with the band edges in our DFT code (155 atoms): 119 s on one H100.", "DD-r²SCAN in our DFT code: both charges' relaxations, the points of both curves, and the searches for lower electronic states (155 atoms): 177 s on one H100.", "DD-r²SCAN relaxation of the perfect supercell, and band edges in the primitive cell, in our DFT code (156 atoms): 17 s on one H200.", "HISS in our DFT code: both charges' relaxations, the points of both curves, and the searches for lower electronic states (155 atoms): 186 s on one H100.", "HISS relaxation of the perfect supercell, and band edges in the primitive cell, in our DFT code (156 atoms): 28 s on one H200.", "r²SCAN in our DFT code: both charges' relaxations, the points of both curves, and the searches for lower electronic states (155 atoms): 785 s on 32 vCPUs (AMD EPYC 9755).", "r²SCAN relaxation of the perfect supercell, and band edges in the primitive cell, in our DFT code (156 atoms): 12 s on one H200."]}